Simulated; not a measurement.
{"formula": "La2RuPdN", "space_group": "P4/mmm", "property": "Bader charges", "method": {"name": "r²SCAN, with Bader's analysis of the density", "program": "our DFT code", "known_error": "In our tests on over 100 crystals, our DFT code's and VASP's mean charges of an element differed by 0.01 e in the median, and by about 0.3 e at most, in perchlorates, where our DFT code's match a calculation with all the electrons."}, "notes": ["A Bader charge is not an oxidation state: in a salt it's usually smaller, and in an alloy it also counts how the atoms share the space.", "Our own script averages the atoms' charges, and gives any maximum of the density on a bond between two like atoms of a non-metal or metalloid to those atoms.", "Electrons between the atoms, as in an electride, count as an atom's unless the density has a maximum there."], "structure": {"cell": {"a": 5.236, "c": 3.806}, "sites": [["La", "2e", 0, 0.5, 0.5], ["Ru", "1a", 0, 0, 0], ["Pd", "1c", 0.5, 0.5, 0], ["N", "1b", 0, 0, 0.5]], "relaxed_in": "r²SCAN", "starting_structure": "a calculated one from the Alexandria database"}, "values": {"mean_charges_e": {"La": 1.53, "Ru": -0.3, "Pd": -1.28, "N": -1.48}, "mean_basin_volumes_Å3": {"La": 21.5, "Ru": 22.2, "Pd": 28.1, "N": 11.1}}, "ground_state": {"method": "r²SCAN", "program": "our DFT code", "energy_above_hull_meV_per_atom": 92, "magnetic_order": "none"}, "run_times": {"this_property": ["Our DFT code, r²SCAN single point with Bader charges (5 atoms, 882 k-points): 24 s on 4 vCPUs (Intel Xeon)."]}}